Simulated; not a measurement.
{"series": "Responses to fields and strains: Al0.75Sc0.25N with 3 Hf on cation sites and 1 cation vacancy, in a cell of 48 formula units, as a film", "what_changes": "the strain", "about": "These values are gathered from the members' own records, and the series may have further members that aren't given here. A pair of members is compared in the methods that have both. The methods disagree on it if two put it in opposite orders, each by more than any stated margin, and it's otherwise too close to tell if one is within that margin. Signs are counted likewise. A percentage is null where the mean size is within the margin. Agreement between methods doesn't show that they're right.", "quantities": [{"quantity": "the wurtzite phase's static permittivity along c", "methods_and_checks": ["DFT, for one domain at 0 K, from structures that the learned potential PET-MAD proposed. Each functional has its own relaxations. Against measurements, the static permittivity of stress-free cells in r²SCAN+rVV10 had errors of −35 to +15% (9 values) in AlN and its alloys."], "members": [{"member": "-3%", "r²SCAN+rVV10": 13.02, "r²SCAN": 13.07, "PBEsol": 13.88, "LDA": 13.66}, {"member": "-2%", "r²SCAN+rVV10": 13.65, "r²SCAN": 13.65, "PBEsol": 14.61, "LDA": 14.42}, {"member": "-1%", "r²SCAN+rVV10": 14.32, "r²SCAN": 14.36, "PBEsol": 15.4, "LDA": 15.1}, {"member": "0%", "r²SCAN+rVV10": 14.9, "r²SCAN": 14.98, "PBEsol": 16.12, "LDA": 15.78}, {"member": "1%", "r²SCAN+rVV10": 15.57, "r²SCAN": 15.63, "PBEsol": 17.09, "LDA": 16.85}, {"member": "2%", "r²SCAN+rVV10": 16.55, "r²SCAN": 16.48, "PBEsol": 19.53}, {"member": "3%", "note": "No value in r²SCAN+rVV10. It had 1 of its 24 columns turn over."}], "agreement": {"margin": 0.05, "all methods": {"on_each_member's_sign": {"agree": 6, "disagree": 0}, "on_each_pair's_order": {"agree": 15, "disagree": 0}}, "r²SCAN against r²SCAN+rVV10": {"on_each_member's_sign": {"agree": 6, "disagree": 0}, "on_each_pair's_order": {"agree": 15, "disagree": 0}, "mean_difference": 0.0267, "mean_absolute_difference_as_percent_of_the_mean_size": 0.3, "mean_absolute_difference_in_changes_between_members_as_percent_of_their_mean_size": 3.9}, "PBEsol against r²SCAN+rVV10": {"on_each_member's_sign": {"agree": 6, "disagree": 0}, "on_each_pair's_order": {"agree": 15, "disagree": 0}, "mean_difference": 1.44, "mean_absolute_difference_as_percent_of_the_mean_size": 9.8, "mean_absolute_difference_in_changes_between_members_as_percent_of_their_mean_size": 51.8}, "LDA against r²SCAN+rVV10": {"on_each_member's_sign": {"agree": 5, "disagree": 0}, "on_each_pair's_order": {"agree": 10, "disagree": 0}, "mean_difference": 0.87, "mean_absolute_difference_as_percent_of_the_mean_size": 6.1, "mean_absolute_difference_in_changes_between_members_as_percent_of_their_mean_size": 21.9}}}, {"quantity": "the wurtzite phase's e33, in C/m²", "methods_and_checks": ["DFT, for one domain at 0 K, from structures that the learned potential PET-MAD proposed. Each functional has its own relaxations. Against measurements, the constants e of stress-free cells in r²SCAN+rVV10 had errors of −13 to +24% (14 values) in AlN and its alloys."], "members": [{"member": "-3%", "r²SCAN+rVV10": 1.87, "r²SCAN": 1.75, "PBEsol": 1.97, "LDA": 2.13}, {"member": "-2%", "r²SCAN+rVV10": 2.25, "r²SCAN": 2.14, "PBEsol": 2.39, "LDA": 2.54}, {"member": "-1%", "r²SCAN+rVV10": 2.52, "r²SCAN": 2.46, "PBEsol": 2.69, "LDA": 2.78}, {"member": "0%", "r²SCAN+rVV10": 2.72, "r²SCAN": 2.67, "PBEsol": 2.93, "LDA": 3.03}, {"member": "1%", "r²SCAN+rVV10": 2.97, "r²SCAN": 2.89, "PBEsol": 3.28, "LDA": 3.43}, {"member": "2%", "r²SCAN+rVV10": 3.34, "r²SCAN": 3.2, "PBEsol": 4.13}, {"member": "3%", "note": "No value in r²SCAN+rVV10. It had 1 of its 24 columns turn over."}], "agreement": {"margin": 0.015, "all methods": {"on_each_member's_sign": {"agree": 6, "disagree": 0}, "on_each_pair's_order": {"agree": 15, "disagree": 0}}, "r²SCAN against r²SCAN+rVV10": {"on_each_member's_sign": {"agree": 6, "disagree": 0}, "on_each_pair's_order": {"agree": 15, "disagree": 0}, "mean_difference": -0.0933, "mean_absolute_difference_as_percent_of_the_mean_size": 3.6, "mean_absolute_difference_in_changes_between_members_as_percent_of_their_mean_size": 6.8}, "PBEsol against r²SCAN+rVV10": {"on_each_member's_sign": {"agree": 6, "disagree": 0}, "on_each_pair's_order": {"agree": 15, "disagree": 0}, "mean_difference": 0.287, "mean_absolute_difference_as_percent_of_the_mean_size": 11.0, "mean_absolute_difference_in_changes_between_members_as_percent_of_their_mean_size": 41.2}, "LDA against r²SCAN+rVV10": {"on_each_member's_sign": {"agree": 5, "disagree": 0}, "on_each_pair's_order": {"agree": 10, "disagree": 0}, "mean_difference": 0.316, "mean_absolute_difference_as_percent_of_the_mean_size": 12.8, "mean_absolute_difference_in_changes_between_members_as_percent_of_their_mean_size": 16.9}}}, {"quantity": "the wurtzite phase's d33 with its plane clamped, in pm/V", "methods_and_checks": ["DFT, for one domain at 0 K, from structures that the learned potential PET-MAD proposed. Each functional has its own relaxations. Against measurements, the constants d of stress-free cells in r²SCAN+rVV10 had errors of −22 to +28% (9 values) in AlN and its alloys."], "members": [{"member": "-3%", "r²SCAN+rVV10": 6.93, "r²SCAN": 6.44, "PBEsol": 8.02, "LDA": 8.53}, {"member": "-2%", "r²SCAN+rVV10": 9.12, "r²SCAN": 8.63, "PBEsol": 10.82, "LDA": 11.09}, {"member": "-1%", "r²SCAN+rVV10": 10.81, "r²SCAN": 10.59, "PBEsol": 12.98, "LDA": 12.76}, {"member": "0%", "r²SCAN+rVV10": 12.39, "r²SCAN": 12.18, "PBEsol": 15.24, "LDA": 15.19}, {"member": "1%", "r²SCAN+rVV10": 14.84, "r²SCAN": 14.34, "PBEsol": 19.38, "LDA": 19.88}, {"member": "2%", "r²SCAN+rVV10": 19.24, "r²SCAN": 17.95, "PBEsol": 33.05}, {"member": "3%", "note": "No value in r²SCAN+rVV10. It had 1 of its 24 columns turn over."}], "agreement": {"margin": 0.05, "all methods": {"on_each_member's_sign": {"agree": 6, "disagree": 0}, "on_each_pair's_order": {"agree": 15, "disagree": 0}}, "r²SCAN against r²SCAN+rVV10": {"on_each_member's_sign": {"agree": 6, "disagree": 0}, "on_each_pair's_order": {"agree": 15, "disagree": 0}, "mean_difference": -0.533, "mean_absolute_difference_as_percent_of_the_mean_size": 4.4, "mean_absolute_difference_in_changes_between_members_as_percent_of_their_mean_size": 7.8}, "PBEsol against r²SCAN+rVV10": {"on_each_member's_sign": {"agree": 6, "disagree": 0}, "on_each_pair's_order": {"agree": 15, "disagree": 0}, "mean_difference": 4.36, "mean_absolute_difference_as_percent_of_the_mean_size": 35.7, "mean_absolute_difference_in_changes_between_members_as_percent_of_their_mean_size": 90.7}, "LDA against r²SCAN+rVV10": {"on_each_member's_sign": {"agree": 5, "disagree": 0}, "on_each_pair's_order": {"agree": 10, "disagree": 0}, "mean_difference": 2.67, "mean_absolute_difference_as_percent_of_the_mean_size": 24.7, "mean_absolute_difference_in_changes_between_members_as_percent_of_their_mean_size": 40.5}}}, {"quantity": "the wurtzite phase's thickness coupling kt², in %", "methods_and_checks": ["DFT, for one domain at 0 K, from structures that the learned potential PET-MAD proposed. Each functional has its own relaxations. Against measurements, the coupling of stress-free cells in r²SCAN+rVV10 had errors of −4 to +94% (7 values) in AlN and its alloys."], "members": [{"member": "-3%", "r²SCAN+rVV10": 10.1, "r²SCAN": 8.9, "PBEsol": 11.4, "LDA": 13.1}, {"member": "-2%", "r²SCAN+rVV10": 14.5, "r²SCAN": 13.3, "PBEsol": 16.7, "LDA": 18.1}, {"member": "-1%", "r²SCAN+rVV10": 17.7, "r²SCAN": 17.0, "PBEsol": 20.4, "LDA": 21.0}, {"member": "0%", "r²SCAN+rVV10": 20.3, "r²SCAN": 19.7, "PBEsol": 23.8, "LDA": 24.8}, {"member": "1%", "r²SCAN+rVV10": 24.2, "r²SCAN": 23.0, "PBEsol": 29.6, "LDA": 31.4}, {"member": "2%", "r²SCAN+rVV10": 30.5, "r²SCAN": 28.3, "PBEsol": 44.1}, {"member": "3%", "note": "No value in r²SCAN+rVV10. It had 1 of its 24 columns turn over."}], "agreement": {"margin": 0.15, "all methods": {"on_each_member's_sign": {"agree": 6, "disagree": 0}, "on_each_pair's_order": {"agree": 15, "disagree": 0}}, "r²SCAN against r²SCAN+rVV10": {"on_each_member's_sign": {"agree": 6, "disagree": 0}, "on_each_pair's_order": {"agree": 15, "disagree": 0}, "mean_difference": -1.18, "mean_absolute_difference_as_percent_of_the_mean_size": 6.1, "mean_absolute_difference_in_changes_between_members_as_percent_of_their_mean_size": 7.1}, "PBEsol against r²SCAN+rVV10": {"on_each_member's_sign": {"agree": 6, "disagree": 0}, "on_each_pair's_order": {"agree": 15, "disagree": 0}, "mean_difference": 4.78, "mean_absolute_difference_as_percent_of_the_mean_size": 24.5, "mean_absolute_difference_in_changes_between_members_as_percent_of_their_mean_size": 53.8}, "LDA against r²SCAN+rVV10": {"on_each_member's_sign": {"agree": 5, "disagree": 0}, "on_each_pair's_order": {"agree": 10, "disagree": 0}, "mean_difference": 4.32, "mean_absolute_difference_as_percent_of_the_mean_size": 24.9, "mean_absolute_difference_in_changes_between_members_as_percent_of_their_mean_size": 28.2}}}, {"quantity": "the wurtzite phase's C33, in GPa", "methods_and_checks": ["DFT, for one domain at 0 K, from structures that the learned potential PET-MAD proposed. Each functional has its own relaxations. Against measurements, the stiffness of stress-free cells in r²SCAN+rVV10 had errors of −16 to +14% (19 values) in AlN and its alloys."], "members": [{"member": "-3%", "r²SCAN+rVV10": 270.0, "r²SCAN": 272.0, "PBEsol": 245.0, "LDA": 250.0}, {"member": "-2%", "r²SCAN+rVV10": 247.0, "r²SCAN": 248.0, "PBEsol": 221.0, "LDA": 229.0}, {"member": "-1%", "r²SCAN+rVV10": 233.0, "r²SCAN": 232.0, "PBEsol": 208.0, "LDA": 218.0}, {"member": "0%", "r²SCAN+rVV10": 219.0, "r²SCAN": 219.0, "PBEsol": 192.0, "LDA": 200.0}, {"member": "1%", "r²SCAN+rVV10": 200.0, "r²SCAN": 202.0, "PBEsol": 169.0, "LDA": 173.0}, {"member": "2%", "r²SCAN+rVV10": 173.0, "r²SCAN": 178.0, "PBEsol": 125.0}, {"member": "3%", "note": "No value in r²SCAN+rVV10. It had 1 of its 24 columns turn over."}], "agreement": {"margin": 1.5, "all methods": {"on_each_member's_sign": {"agree": 6, "disagree": 0}, "on_each_pair's_order": {"agree": 15, "disagree": 0}}, "r²SCAN against r²SCAN+rVV10": {"on_each_member's_sign": {"agree": 6, "disagree": 0}, "on_each_pair's_order": {"agree": 15, "disagree": 0}, "mean_difference": 1.5, "mean_absolute_difference_as_percent_of_the_mean_size": 0.8, "mean_absolute_difference_in_changes_between_members_as_percent_of_their_mean_size": 5.8}, "PBEsol against r²SCAN+rVV10": {"on_each_member's_sign": {"agree": 6, "disagree": 0}, "on_each_pair's_order": {"agree": 15, "disagree": 0}, "mean_difference": -30.3, "mean_absolute_difference_as_percent_of_the_mean_size": 13.6, "mean_absolute_difference_in_changes_between_members_as_percent_of_their_mean_size": 20.9}, "LDA against r²SCAN+rVV10": {"on_each_member's_sign": {"agree": 5, "disagree": 0}, "on_each_pair's_order": {"agree": 10, "disagree": 0}, "mean_difference": -19.8, "mean_absolute_difference_as_percent_of_the_mean_size": 8.5, "mean_absolute_difference_in_changes_between_members_as_percent_of_their_mean_size": 15.5}}}]}